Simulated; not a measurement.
{"formula": "IrCu2Ga8", "space_group": "C2/m", "property": "optical response and colour of a metal", "method": {"name": "r²SCAN", "program": "dft", "known_error": "In our tests on 21 metals, its reflectance near 633 nm missed the measured one by 4 percentage points in the median, but by 19 to 28 in copper, TiN and AuAl₂, and in an earlier test by 38 in VN."}, "notes": ["The spectrum is that of independent particles, without local fields or spin–orbit coupling. The free electrons' damping isn't calculated, but taken as 0.1 eV. The transitions between bands are smeared by 0.1 eV, and their lifetimes, which would smooth peaks and dips, are left out.", "A reflectance is a flat surface's at normal incidence, and the colour is that of its mirror reflection in daylight. They and ε are means over polarisations. The film is free-standing and has that mean ε, and the sunlight is AM1.5G. The sphere is far smaller than the wavelength, and a value for a range is a mean over photon energy.", "The lowest plasmon is taken as the first energy at which ε₁ rises through zero with an ε₂ under 2, or under 5 if that zero is sharp. The strongest peak of energy loss can lie far higher. Over 8 eV ε₁ often grazes zero, so the plasmon can be many eV wide, and another zero could have counted. Its energy hasn't been tested against measurement."], "structure": {"cell": {"a": 16.835, "b": 4.038, "c": 5.33, "beta": 100.78}, "sites": [["Ir", "2a", 0, 0, 0], ["Cu", "4i", 0.3045, 0, 0.3765], ["Ga", "4i", 0.1228, 0, 0.7956], ["Ga", "4i", 0.135, 0, 0.3224], ["Ga", "4i", 0.2867, 0, 0.8676], ["Ga", "4i", 0.4955, 0, 0.725]], "relaxed_in": "r²SCAN", "starting_structure": "a calculated one from the Alexandria database"}, "values": {"unscreened_plasma_energy_of_free_electrons_eV": 5.79, "least_unscreened_plasma_energy_over_polarisations_eV": 3.82, "polarisation_of_plasmon_and_onset": "in the direction in which the crystal conducts best", "lowest_plasmon_eV": 14.96, "interband_onset_eV": null, "reflectance_percent": {"450 nm": 67, "550 nm": 67, "633 nm": 67, "650 nm": 67}, "permittivity_at_633_nm": {"ε1": -8.2, "ε2": 29}, "interband_ε2": {"0.5 eV": 109, "0.75 eV": 70, "1 eV": 49, "1.25 eV": 35, "1.5 eV": 31, "2 eV": 28, "3 eV": 16, "5 eV": 7.2}, "plasmonic_quality_−ε1/ε2_at_633_nm": 0.28, "colour_CIELAB": {"L*": 85, "a*": 0, "b*": 0, "C*": 0}, "sunlight_absorbed_by_an_opaque_piece_percent": 29, "daylight_through_a_10_nm_film_percent": 15, "width_of_hyperbolic_range_eV": 0.0, "absorption_of_a_small_sphere_in_water_um2_per_um3": {"400 to 700 nm": 11, "700 to 1350 nm": 3.1}, "mean_interband_ε2_from_800_to_2500_nm": 54}, "ground_state": {"method": "r²SCAN", "program": "dft", "energy_above_hull_meV_per_atom": 102, "magnetic_order": "none"}, "notes_on_the_results": {"notes": ["The free electrons' plasma energy is 5.79 eV (6.8 along b, 6.3 at 5° from c and 3.8 nearly perpendicular to the bc plane). The plasmon is given for light polarised in the direction in which the crystal conducts best. With the transitions between bands, the lowest plasmon lies at 14.96 eV, where that polarisation's ε₁ rises through zero and ε₂, with the free electrons' part, is 0.47.", "For light polarised in the direction in which the crystal conducts best, the ε₂ of the transitions between bands is already over 1 at 0.3 eV, the lowest energy that is looked at, so no onset is given. A clear window, in which it stays under 1 just above the plasmon, is looked for only where the plasmon lies under 5 eV.", "At 633 nm, by axis, ε is −18 + 24i along b, −12 + 26i at 4° from c and 5.4 + 37i nearly perpendicular to the bc plane. Depending on the polarisation, the reflectance runs from 61 to 72%, a contrast of 11 points.", "The absorption of a small sphere of it in water has no strong, clear peak between 0.5 and 5 eV, but rises to 67 μm² per μm³ by 5 eV. The sphere's plasmon needs ε₁ near −3.5 and a small ε₂.", "From 0.92 eV to 2.24 eV, ε₁ is negative for one polarisation and positive for another. But to count as hyperbolic it has to be larger in size than ε₂ in both, and no such range is 0.05 eV wide. Within that stretch it comes nearest at 1.80 eV, where ε is −20 + 26i along b and 8.7 + 33i nearly perpendicular to the bc plane."]}, "run_times": {"this_property": ["r²SCAN single point with independent-particle optics (11 atoms, 360 k-points, 180-point k-mesh for the optics, 141 bands, k·p interpolation between the k-points): 1.7 min on 16 vCPUs (Intel Xeon)."]}}